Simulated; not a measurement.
{"step": "Ru(CO)3* → Ru(CO)2* + CO*", "face": "RuAl(100)", "about": "Part of a network of reactions for the thermal atomic layer deposition of RuAl on itself. The slab was cut from the crystal at rev-vdW-DF2's lattice (a = 2.993 Å), and is 8.8 Å thick, with its lowest 57% of atoms held and Al outermost. In rev-vdW-DF2 it had the lowest surface energy of 8 endings of 5 low-index faces that aren't polar, each in its smallest cell, at chemical potentials midway between those of the film's equilibria with its two neighbouring solids. In rev-vdW-DF2's tests of this slab with Cl, CO and an adatom, a finer k-mesh than the energies' moved an energy of adsorption by up to 0.02 eV (0.9%), a wider cell (where the site was the same) by 0.02 eV (0.9%), and more held layers by 0.02 eV (1.2%), where the percentages are of those energies' mean size.", "method": "Plane-wave PAW DFT in our DFT code. rev-vdW-DF2 made the structures and vibrations, from starts that learned potentials proposed, and r²SCAN+rVV10, optB88-vdW and RPBE are single points on those structures. optB88-vdW is close kin to rev-vdW-DF2, so their agreement shows little, and RPBE has no dispersion, so it binds large fragments too weakly. A star marks what is adsorbed. Each fragment is alone in its cell on a clean face, where a film that grows is crowded and rough. Energies are electronic, with no zero-point energy unless they say so. The slab is Al48Ru36, with its lowest 48 atoms held, in a cell of 1.07 nm² by 27.5 Å, with a dipole correction. Its k-mesh is 2×2 shifted for structures and 3×3 for energies, which are extrapolated from a Gaussian smearing of 0.2 eV. Each energy had a search for lower electronic states. rev-vdW-DF2's also tested for a magnet, and the other methods have spin only where it found one. Wavenumbers are with the slab held still, so by the reduced mass the stretch of a bond to one of its atoms is too low, by up to about half where that atom is much the lighter. Reactants and products are each at their lowest found, and apart, from runs that aren't among those timed here. Atoms count as bonded within 1.22 times the sum of their covalent radii plus 0.1 Å, and hollows of different stacking aren't told apart.", "search": "The learned potential PET-MAD began 18 scans and 40 guesses with the bonds half made, and refined the lowest, which it also tried at 24 other places. Another learned potential climbed from 32 copies of the lowest tops. DFT tried 2 of the lowest paths, and a lower one may exist. Moves between sites and conformers are taken to be faster than the step. One calculator jumped between all these structures, which is the likely cause of any warning on its trajectory's energy.", "known_errors": ["Against 15 barriers of small molecules on Ru, Rh, Ir and NiAl, derived from measurements (three are those of functionals that match molecular beams, one of them RPBE), the mean absolute error was 0.41 eV (46% of the mean size) in rev-vdW-DF2, 0.50 (55%) in r²SCAN+rVV10, 0.35 (39%) in optB88-vdW and 0.16 (18%) in RPBE. On average rev-vdW-DF2 put the 7 from the gas 0.56 eV (77%) too low, the 5 splittings on the surface 0.29 eV (31%) too low and the 3 recombinations 0.28 eV (22%) too high. In rev-vdW-DF2, 29 differences between them of over 0.2 eV (0.87 on average) were 58% off, and 86% had the right sign. So rev-vdW-DF2 missed our pass mark (0.2 eV and 25%, with differences under 50% off and 85% right in sign). RPBE met it. Trends between faces are barely tested. No measured case had a halogen, a precursor or a large ligand, or was on Mo or a silicide.", "In all 26 whole reactions that were checked against tabulated enthalpies (of metal halides, carbonyls and RuO₄), all four methods put the way from the gaseous precursor to the film too far uphill, by a mean 1.6 to 1.9 eV a molecule (47% to 57% of the mean size). Their spread doesn't show this error, and how it's shared among the steps is unknown.", "A random 162 steps were searched again on PET-MAD alone, about three times as hard and from another seed. In rev-vdW-DF2 its top was over 0.1 eV lower (about 14% of a typical barrier) in 24, and that much higher in 11. Only 10 of the lower ones were converged saddles that lead to the products, and those were at most 0.5 eV lower.", "As a test of the program alone, VASP made r²SCAN+rVV10 single points on the same structures for 1099 steps of smaller fragments without spin. Its barriers differed from our DFT code's by a mean 0.004 eV (0.6% of their mean size), and by at most 0.03."], "outcome": "The top is a saddle that was converged on DFT's forces, with a negative curvature along its mode. DFT relaxations from its two sides gave the structures before and after it. Those could stop at 0.05 eV/Å, so either may be a shelf and no true minimum.", "top_above_the_reactants_eV": {"rev-vdW-DF2": 1.55, "r²SCAN+rVV10": 1.76, "optB88-vdW": 1.52, "RPBE": 1.77, "range": "0.25 eV, 15% of their mean size (0.24 eV without RPBE)"}, "reaction_energy_eV": {"rev-vdW-DF2": 0.96, "r²SCAN+rVV10": 1.18, "optB88-vdW": 0.87, "RPBE": 0.83, "range": "0.35 eV, 36% of their mean size (0.31 eV without RPBE)", "signs": "agree"}, "rates": {"about": "By transition-state theory, at kT/h over the highest in free energy of the top and the two sides, with no tunnelling, diffusion or count of equivalent paths. Where two fragments meet, a constant is per site, and is to be multiplied by both coverages. The adsorbate's atoms vibrate harmonically on a rigid slab, with imaginary modes and those under 50 cm⁻¹ raised to that, which understates the entropy of what is loosely bound.", "°C": [200, 300, 400], "forward": {"rev-vdW-DF2_zero_point_change_to_the_top_eV": -0.06, "rev-vdW-DF2_prefactor_over_the_top_at_300_°C_per_s": "1.5e+12", "log10_rate_constant_per_s": {"rev-vdW-DF2": [-3.7, -0.9, 1.1], "r²SCAN+rVV10": [-6.0, -2.8, -0.5], "optB88-vdW": [-3.4, -0.7, 1.2], "RPBE": [-6.1, -2.9, -0.6], "range": [2.7, 2.2, 1.8], "range_without_RPBE": [2.6, 2.1, 1.7]}}, "backward": {"rev-vdW-DF2_zero_point_change_to_the_top_eV": -0.03, "rev-vdW-DF2_prefactor_over_the_top_at_300_°C_per_s": "2.6e+11", "log10_rate_constant_per_s": {"rev-vdW-DF2": [5.5, 6.5, 7.2], "r²SCAN+rVV10": [5.5, 6.5, 7.2], "optB88-vdW": [4.8, 5.9, 6.7], "RPBE": [1.7, 3.4, 4.6], "range": [3.8, 3.1, 2.6], "range_without_RPBE": [0.7, 0.6, 0.5]}}}, "in_rev-vdW-DF2": {"apart": {"Ru(CO)3*": "Ru to 4 Al and 1 Ru", "Ru(CO)2*": "Ru to 4 Al and 1 Ru", "CO*": "C to 1 Al"}, "along_the_path": {"before": {"eV_against_the_top_on_the_structures_mesh": -0.65, "parting_Ru1–C4_Å": 2.2, "bonded": "Ru to 4 Al and 1 Ru; C to 4 Al and 1 Ru; O to 2 Al"}, "top": {"eV_against_the_top_on_the_structures_mesh": 0.0, "parting_Ru1–C4_Å": 3.48, "bonded": "Ru to 4 Al and 1 Ru; C to 3 Al and 1 Ru; O to 1 Al"}, "after": {"eV_against_the_top_on_the_structures_mesh": -0.09, "parting_Ru1–C4_Å": 3.85, "bonded": "Ru to 4 Al and 1 Ru; C to 2 Al and 1 Ru; O to 1 Al"}}, "at_the_top": {"bonds_to_the_slab_Å": {"Ru1–Al(s)": [2.49, 2.54, 2.56, 2.57], "Ru1–Ru(s)": [2.96], "C4–Ru(s)": [2.0], "C4–Al(s)": [2.08, 2.24, 2.35], "O5–Al(s)": [1.88]}, "own_bonds_Å": {"Ru1–C2": 1.9, "C2–O3": 1.17, "C4–O5": 1.31, "Ru1–C6": 1.91, "C6–O7": 1.17}, "bader_charge_e": -3.49, "bader_charges_e": {"Ru1": -1.09, "C2": 0.74, "O3": -1.13, "C4": -0.36, "O5": -1.26, "C6": 0.73, "O7": -1.13}, "work_function_eV": {"clean": 3.36, "with_it": 5.04}, "d_band_centre_of_the_bonded_atoms_when_clean_eV": -1.24, "largest_move_of_a_slab_atom_Å": 0.23, "wavenumbers_cm-1": "155i 31 42 57 77 126 136 157 196 318 360 386 401 414 439 479 484 504 1168 1887 1916", "structure_Å": "Ru1 0.00 0.00 1.61; C2 -0.08 1.53 2.73; O3 -0.07 2.42 3.49; C4 -2.91 1.74 0.83; O5 -2.82 2.75 1.66; C6 0.40 -1.47 2.75; O7 0.67 -2.32 3.50; Ru(s) -0.12 0.03 -1.35; Al(s) -0.39 2.07 0.13; Al(s) 1.94 0.43 0.11; Al(s) -2.13 -0.39 0.23; Al(s) 0.33 -2.03 0.12; Ru(s) -2.59 1.70 -1.15; Al(s) -4.77 1.16 0.09; Al(s) -2.95 3.88 0.16"}}, "run_times": ["a search for a fragment's poses with the learned potential PET-MAD (91 atoms): 674 s on 16 vCPUs (AMD EPYC).", "a search for a step's saddles with the learned potential PET-MAD (91 atoms): 1,241 s on 16 vCPUs (AMD EPYC).", "rev-vdW-DF2 search for a saddle and its ends in our DFT code, with the learned potential PET-MAD choosing the steps, 2 runs (91 atoms): 197 to 961 s each on 16 vCPUs (AMD EPYC).", "rev-vdW-DF2 relaxation of a slab in our DFT code (84 atoms): 28 s on 16 vCPUs (AMD EPYC).", "rev-vdW-DF2 single point on a slab in our DFT code, with a search for lower electronic states, 3 runs (84 to 91 atoms): 16 to 312 s each on 16 vCPUs (AMD EPYC).", "r²SCAN+rVV10 single point on a slab in our DFT code, with a search for lower electronic states, 2 runs (84 to 91 atoms): 105 to 118 s each on 16 vCPUs (AMD EPYC).", "optB88-vdW single point on a slab in our DFT code, with a search for lower electronic states, 2 runs (84 to 91 atoms): 30 to 70 s each on 16 vCPUs (AMD EPYC).", "RPBE single point on a slab in our DFT code, with a search for lower electronic states, 2 runs (84 to 91 atoms): 25 to 43 s each on 16 vCPUs (AMD EPYC).", "searches for saddles and their ends with a learned potential, and not DFT (91 atoms): 23 s on one shared H100.", "rev-vdW-DF2 force constants of an adsorbate by finite differences in our DFT code, 2 runs (91 atoms): 306 to 440 s each on 16 vCPUs (AMD EPYC)."]}